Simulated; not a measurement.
{"formula": "HgAsP", "space_group": "P3m1", "property": "infrared spectrum", "method": {"name": "r²SCAN+rVV10, from the harmonic vibrations at Γ and the Born charges, with the response to a field in r²SCAN", "program": "dft", "known_error": "In our tests of r²SCAN on 200 measured infrared and Raman lines of 41 crystals, half of the frequencies were within 1.6% and nine in ten within 7%, soft ones worst, but no intensity was compared with a measurement."}, "notes": ["By symmetry, the optical modes are 2A1 + 2E, seen in both Raman and infrared spectra.", "Only a few kinds of bond are examined in naming a mode's motion, so it may also stretch others.", "The lines are at their harmonic, transverse frequencies. Stability away from Γ wasn't calculated. Intensities are areas, averaged over directions and for a mole of the formula as it's written. A relative one has the largest as 100. Brackets give the direction of the field that is absorbed. Only the main shares of the kinetic energy are given.", "The values leave out spin–orbit coupling.", "The remaining notes are on the crystal's structure and ground state.", "Without spin–orbit coupling, a narrow gap in r²SCAN+rVV10 of a compound of Sb, Te, Hg or Tl can be too wide as well as too narrow."], "caution": "Some of these results are doubtful; see the notes after them.", "values": {"infrared_active_lines": 4, "strongest_line_cm-1": 340, "its_intensity_km_per_mol": 14.7, "total_intensity_km_per_mol": 15.7, "highest_polar_longitudinal_frequency_cm-1": 429, "lines": [{"frequency_cm-1": 15, "symmetry": "E (⊥ c)", "relative_intensity": 0, "raman_active": true, "kinetic_energy": "As 46%, Hg 35%, P 19%"}, {"frequency_cm-1": 46, "symmetry": "A1 (∥ c)", "relative_intensity": 4, "raman_active": true, "kinetic_energy": "As 46%, Hg 35%, P 19%"}, {"frequency_cm-1": 340, "symmetry": "E (⊥ c)", "relative_intensity": 100, "raman_active": true, "kinetic_energy": "P 71%, As 29%", "motion": "stretches As–P"}, {"frequency_cm-1": 429, "symmetry": "A1 (∥ c)", "relative_intensity": 2, "raman_active": true, "kinetic_energy": "P 71%, As 29%", "motion": "stretches As–P"}]}, "structure": {"cell": {"a": 3.414, "c": 7.417}, "sites": [["Hg", "1a", 0, 0, 0], ["As", "1b", "1/3", "2/3", 0.4239], ["P", "1c", "2/3", "1/3", 0.6001]], "relaxed_in": "r²SCAN+rVV10", "starting_structure": "a calculated one from the Alexandria database"}, "ground_state": {"method": "r²SCAN+rVV10", "program": "dft", "energy_above_hull_meV_per_atom": 66, "magnetic_order": "none"}, "notes_on_the_results": {"notes": ["The Born charges, as means over directions and each element's atoms, are −0.02 for Hg, 0.32 for As and −0.29 for P.", "The lowest vibration at Γ, at 15 cm⁻¹, is too near zero to tell whether the crystal would distort."]}, "run_times": {"this_property": ["r²SCAN+rVV10 finite-difference Γ-point phonons with their ground state (3 atoms, 405 k-points): 14 s on 16 vCPUs (AMD EPYC).", "r²SCAN DFPT permittivity and Born charges with their ground state (3 atoms, 405 k-points, 1,944-point k-mesh for the density and further k-points of its own for the field's response): 2.4 min on 4 vCPUs (AMD EPYC).", "Together these used 13 vCPU-minutes."]}}